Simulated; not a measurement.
{"formula": "AlVO4", "space_group": "C222_1", "property": "piezoelectric response", "method": {"name": "r²SCAN, from the Berry phases and stresses of strained cells, the Born charges and the vibrations at Γ, at 0 K", "program": "dft", "known_error": "In our tests of r²SCAN on three crystals like wurtzite, d₃₃ was 2 to 20% from the measured one, and a soft crystal's coefficients, or those whose electrons' and atoms' parts largely cancel, can be much further off."}, "notes": ["The remaining notes are on the crystal's structure and ground state.", "In our tests on thirteen oxides of pentavalent V, the gap in r²SCAN was from 13% narrower than the measured one to 30% wider, and more often wider."], "caution": "The crystal's structure or ground state is in some doubt; see the notes after the results.", "values": {"largest_longitudinal_e_C_per_m2": null, "largest_longitudinal_d_pC_per_N": null, "largest_shear_d_pC_per_N": null, "size_of_hydrostatic_d_pC_per_N": null, "largest_longitudinal_g_mV_m_per_N": null, "largest_thickness_coupling_k2_percent": null, "largest_shear_thickness_coupling_k2_percent": null, "largest_clamped_film_e31f_C_per_m2": null, "largest_harvesting_figure_GPa": null, "e_C_per_m2": null, "d_pC_per_N": null}, "structure": {"cell": {"a": 7.933, "b": 7.932, "c": 7.922}, "sites": [["Al", "4a", 0.2389, 0, 0], ["V", "4b", 0, 0.2611, 0.25], ["O", "8c", 0.1115, 0.1377, 0.1153], ["O", "8c", 0.1344, 0.3848, 0.3618]], "relaxed_in": "r²SCAN", "starting_structure": "a calculated one from the Alexandria database"}, "ground_state": {"method": "r²SCAN", "program": "dft", "energy_above_hull_meV_per_atom": 40, "magnetic_order": "none"}, "notes_on_the_results": {"notes": ["No reliable coefficients were found. The lowest vibration at Γ has a frequency of 22i cm⁻¹, which is within its error of zero, so the calculation can't tell whether the crystal would distort. That vibration's kinetic energy is 100% O.", "The remaining notes are on the crystal's structure and ground state.", "The crystal lies 40 meV per atom above another structure of this formula, one from the Materials Project in space group P-1."]}, "run_times": {"this_property": ["r²SCAN DFPT Γ-point phonons, permittivity and Born charges with their ground state (12 atoms, 32 k-points, further k-points of its own for the field's response): 20 s on 16 vCPUs (AMD EPYC)."]}}